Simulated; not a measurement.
{"formula": "Ca2Zn3Al6", "space_group": "P-62m", "property": "relaxed structure and formation energy", "method": {"name": "r²SCAN", "program": "dft", "known_error": "On alloys and other crystals with few anions or none in our tests, it missed measured formation enthalpies by 0.05 eV per atom and volumes by 1.5% on average. Its competing phases and elements may have used any of our builds. Put on one zero, their energies agreed within 0.13 meV per atom in nine of ten, but about one magnetic run in fifty ended in another state."}, "notes": ["A learned potential took the relaxation's first steps, and DFT finished it. No distortion of lower symmetry was looked for, except any that an order of spins or orbitals brings, so the crystal may be unstable against one.", "The hull is built from a list of measured and predicted phases of these elements, in the same method. Most of those were relaxed by a learned potential and then loosely by DFT, which in a few left the potential's cell as it was.", "The states at the Fermi level are averaged over about 0.1 eV.", "A label such as Al1 counts that element's sites, in the structure's order.", "The formation energy is relative to fcc Ca, hcp Zn and fcc Al.", "Our list of phases has no other structure of this formula, so none was compared."], "structure": {"cell": {"a": 7.712, "c": 4.19}, "sites": [["Ca", "2c", "1/3", "2/3", 0], ["Zn", "3g", 0.375, 0, 0.5], ["Al", "3f", 0.1961, 0, 0], ["Al", "3g", 0.7044, 0, 0.5]], "relaxed_in": "r²SCAN", "before_relaxation": {"source": "a calculated one from the Alexandria database", "space_group": "P-62m", "cell": {"a": 7.811, "c": 4.159}, "sites": [["Ca", "2c", "1/3", "2/3", 0], ["Zn", "3g", 0.3792, 0, 0.5], ["Al", "3f", 0.1941, 0, 0], ["Al", "3g", 0.7056, 0, 0.5]]}}, "values": {"formation_energy_eV_per_atom": -0.271, "energy_above_hull_meV_per_atom": 25, "cohesive_energy_eV_per_atom": 3.01, "band_gap_eV": 0.0, "states_at_fermi_level_per_eV_per_atom": 0.31, "unenhanced_sommerfeld_coefficient_mJ_per_K2_per_mol_of_atoms": 0.72, "density_g_per_cm3": 3.37, "volume_Å3_per_atom": 19.62, "magnetic_order": "none", "dimensions_of_bonding": 3, "is_polar": false, "nearest_neighbours_Å": {"Zn–Al": 2.51, "Ca–Zn": 3.21}, "neighbours": {"Ca": "6 Zn at 3.21 Å and 9 Al (3 at 3.23 and 6 at 3.44 Å)", "Zn": "5 Al (2 at 2.51, 1 at 2.54 and 2 at 2.64 Å) and 4 Ca at 3.21 Å", "Al1": "2 Zn at 2.51 Å, 6 Al (2 at 2.62 and 4 at 2.90 Å) and 2 Ca at 3.23 Å", "Al2": "3 Zn (1 at 2.54 and 2 at 2.64 Å), 4 Al at 2.90 Å and 4 Ca at 3.44 Å"}, "lowest_mixture_of_other_formulas": [{"formula": "CaZn2Al2", "space_group": "I4/mmm", "share_of_atoms": 0.455, "formation_energy_eV_per_atom": -0.338, "structure_is_from": "the Materials Project"}, {"formula": "CaZnAl3", "space_group": "I4mm", "share_of_atoms": 0.455, "formation_energy_eV_per_atom": -0.314, "structure_is_from": "OQMD"}, {"formula": "Al", "share_of_atoms": 0.091}], "energy_above_that_mixture_meV_per_atom": 25}, "notes_on_the_results": {"notes": ["The relaxed crystal is itself among the listed phases, one from Alexandria.", "No moments survive from a start with parallel spins."]}, "run_times": {"relaxation_and_ground_state": ["The learned potential PET-MAD, first guess at the structure, which DFT may not use (11 atoms): 14 s on 4 vCPUs (AMD EPYC).", "r²SCAN single point, 4 runs (11 atoms): from 10 s (54 k-points, spin-polarised) to 21 s (588 k-points) on 4 vCPUs, summing to 51 s.", "r²SCAN relaxation, 2 runs (11 atoms): 5 s (225 k-points, 5 steps) and 14 s (588 k-points, 3 steps) on 16 vCPUs (AMD EPYC).", "r²SCAN single point with band energies (11 atoms, 250 k-points, bands at 120 k-points): 14 s on 16 vCPUs (AMD EPYC).", "Together these used 13 vCPU-minutes."]}}